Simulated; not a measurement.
{"formula": "CuCo2O4", "space_group": "I4_1/amd", "property": "magnetic ground state among collinear orders", "method": {"name": "r²SCAN+U (U = 3 eV on Cu and 2.3 eV on Co)", "program": "dft", "known_error": "It can choose the wrong order, or give one to a crystal that really has none, and on three antiferromagnets of divalent Cu in our tests, r²SCAN with a U made the strongest coupling 1.3 to 1.9 times the measured one. Its competing phases and elements may have used any of our builds. Put on one zero, their energies agreed within 0.13 meV per atom in nine of ten, but about one magnetic run in fifty ended in another state."}, "notes": ["The moments are spins alone, and a site's is that within a sphere whose radius is about 0.4 of its atom's shortest bond.", "In our tests on ten oxides and oxychlorides of divalent Cu, the gap in r²SCAN with a U missed measured ones by 0.4 eV on average, and was from 1.0 too narrow to 0.4 too wide.", "Where Cu is beyond divalent, the gap and the moments can be false: r²SCAN with a U gave both to LaCuO₃, whose films are paramagnetic metals (Wang et al., arXiv:2504.07369, 2025).", "With a U, an order of the d orbitals can distort a crystal far more than it really does."], "caution": "Some of these results are doubtful; see the notes after them.", "values": {"magnetic_order": "antiferromagnetic", "kind_of_order_is_decided_in_this_method": true, "net_moment_μB_per_formula_unit": 0.0, "site_moments_μB": {"Cu": [0.67, -0.67], "O": [0.05, -0.05]}, "list_of_orders": [{"order": "the ground state's order (spins opposed in 3/4 of the Cu–Cu pairs at 3.48 Å and half at 5.59 Å)", "energy_meV_per_magnetic_atom": -15.9}, {"order": "spins opposed in half of the Cu–Cu pairs at 3.48 Å and all at 5.59 Å", "energy_meV_per_magnetic_atom": -12.8}, {"order": "spins opposed in half of the Cu–Cu pairs at 3.48 Å and half at 5.59 Å", "energy_meV_per_magnetic_atom": -8.2}, {"order": "spins opposed in all of the Cu–Cu pairs at 3.48 Å and none at 5.59 Å", "energy_meV_per_magnetic_atom": -0.3}, {"order": "parallel spins", "energy_meV_per_magnetic_atom": 0}]}, "structure": {"origin_choice": 2, "cell": {"a": 5.869, "c": 7.495}, "sites": [["Cu", "4a", 0, 0.75, 0.125], ["Co", "8d", 0, 0, 0.5], ["O", "16h", 0, 0.0407, 0.2478]], "relaxed_in": "r²SCAN+U (U = 3 eV on Cu and 2.3 eV on Co)", "starting_structure": "a calculated one from the Open Quantum Materials Database"}, "ground_state": {"method": "r²SCAN+U", "program": "dft", "energy_above_hull_meV_per_atom": 2}, "notes_on_the_results": {"notes": ["By their coarse meshes of k-points, the list's energies can be several meV off.", "The crystal's relaxation began in space group Fd-3m with 14 atoms in the primitive cell, and didn't keep that symmetry.", "Spins are opposed in 3/4 of the Cu–Cu pairs at 3.48 Å. The spins form (0 1 −1) layers 1.1 to 3.5 Å apart, two up and two down. In the usual cubic axes of the undistorted crystal, they are (111) layers.", "This is the lowest state found from 17 collinear starts. The list's distances and energies, per Cu, are from rougher runs with fewer k-points, on the structure relaxed from parallel spins. With the two compared states relaxed and with the full k-points, this state lies 16.7 meV per Cu below parallel spins. The list leaves out further states, from +2.7 up.", "By our own fit to the orders' energies, the couplings compete. So a non-collinear order, which this search leaves out, may be lower.", "The electrons with a U may settle in several states, and this is the lowest that a search found in this cell. The orbitals with a U have less symmetry than the starting structure, and the atoms were free to follow. A run that starts from free atoms' orbitals, with high parallel spins, ends instead in a metal. That lies 32 meV per atom above the lowest state that a search of the orbitals finds, with both on a starting guess that a learned potential had relaxed and DFT hadn't."]}}